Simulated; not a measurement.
{"formula": "C10H22Cl2N2O4", "space_group": "P-1", "property": "refractive index and optical absorption", "method": {"name": "r²SCAN+rVV10 by independent particles, moved to HSE06's gap, without excitons, local fields, phonons or spin–orbit coupling", "program": "dft", "known_error": "In our tests on three crystals of molecules or rare-gas atoms the refractive index was 6 to 9% too high, partly because their relaxed cells are denser than the measured ones."}, "notes": ["Local fields, which are strong in a molecule or a molecular ion, would lower the index most along its bonds, and can halve the birefringence, though they hardly changed a carbonate's.", "The onsets rest on HSE06's gap, which is too narrow in such crystals, and leave out excitons, which lower a real edge and so take back much of that error, or reverse it. In our two tests, that gap lay 0.3 and 0.4 eV above the measured edge of absorption.", "Coordinates of k are in the reciprocal axes of the conventional cell.", "The remaining notes are on the crystal's structure and ground state.", "In a crystal of molecules, the gap in r²SCAN+rVV10 was typically 35 to 45% narrower than by G₀W₀ in our tests."], "values": {"refractive_index_at_long_wavelengths": 1.57, "electronic_permittivity": 2.47, "refractive_index_at_589_nm": 1.59, "refractive_index_at_589_nm_by_polarisation": {"at 48° from c": 1.52, "at 43° from c": 1.58, "at 22° from a": 1.66}, "birefringence_at_long_wavelengths": 0.14, "birefringence_at_589_nm": 0.148, "abbe_number": 62, "onset_of_direct_absorption_at_1_per_μm_eV": 6.66, "onset_above_band_gap_eV": 0.03, "onset_of_direct_absorption_at_10_per_μm_eV": 6.96, "direct_absorption_at_589_nm_per_μm": 0, "efficiency_of_an_ideal_solar_cell_0.5_μm_thick_by_direct_absorption_percent": 0.0}, "structure": {"cell": {"a": 6.652, "b": 7.223, "c": 8.219, "alpha": 94.65, "beta": 94.6, "gamma": 111.2}, "sites": [["C", "2i", 0.0035, 0.4776, 0.267], ["C", "2i", 0.1447, 0.6389, 0.8884], ["C", "2i", 0.2646, 0.1525, 0.7721], ["C", "2i", 0.4285, 0.0681, 0.7153], ["C", "2i", 0.4208, 0.0457, 0.5293], ["H", "2i", 0.094, 0.5316, 0.6314], ["H", "2i", 0.079, 0.6332, 0.2452], ["H", "2i", 0.0987, 0.0532, 0.725], ["H", "2i", 0.1693, 0.2338, 0.9953], ["H", "2i", 0.2427, 0.036, 0.9929], ["H", "2i", 0.2553, 0.9525, 0.4737], ["H", "2i", 0.2952, 0.3001, 0.7334], ["H", "2i", 0.3992, 0.9225, 0.7596], ["H", "2i", 0.4375, 0.2688, 1.0042], ["H", "2i", 0.4092, 0.8331, 0.2283], ["H", "2i", 0.4573, 0.1926, 0.4858], ["O", "2i", 0.0989, 0.766, 0.9753], ["O", "2i", 0.3057, 0.59, 0.9138], ["N", "2i", 0.2802, 0.1759, 0.9545], ["Cl", "2i", 0.2182, 0.3939, 0.3295]], "relaxed_in": "r²SCAN+rVV10", "starting_structure": "a measured one from the Crystallography Open Database"}, "ground_state": {"method": "r²SCAN+rVV10", "program": "dft", "energy_above_hull_meV_per_atom": 153, "magnetic_order": "none"}, "notes_on_the_results": {"notes": ["Every transition is moved up by 1.27 eV, which makes the least direct gap 6.63 eV, as in HSE06. That is also its band gap.", "The transition across r²SCAN+rVV10's least direct gap, at the zone-boundary point k = (−0.5, 0.5, 0.5), is weak: its Kane energy 2|p|²/m is 0.31 eV, as a mean over polarisations. The first transition at that point whose mean Kane energy is 1 eV or more lies 0.87 eV higher.", "Some polarisation reaches 1 per μm at 6.63 eV, and at 7.20 eV all of them do, a spread of 0.58 eV. The first polarisation lies at 45° from c and the last at 50° from b, 87° apart.", "Up to 14 eV, the mean ε₂, smoothed by 0.1 eV, has peaks of 1.2 at 7.7 eV, 1.5 at 8.3 eV, 2.7 at 11.1 eV and 2.9 at 12.4 eV."]}, "run_times": {"this_property": ["HSE06 single point with band energies (40 atoms, 18 k-points, bands at 7 k-points): 20 s on 16 vCPUs (AMD EPYC).", "r²SCAN+rVV10 single point with independent-particle optics (40 atoms, 60 k-points, 147 bands, k·p interpolation between the k-points): 31 s on 16 vCPUs (AMD EPYC).", "r²SCAN+rVV10 single point with independent-particle optics (40 atoms, 60 k-points, 1 k-point for the optics, 64 empty bands): 22 s on 16 vCPUs (AMD EPYC).", "Together these used 19 vCPU-minutes."]}}